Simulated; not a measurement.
{"formula": "HgCdTe2", "space_group": "Pmn2_1", "property": "point defect", "of": {"defect": "Te on Cd's site"}, "method": {"name": "HSE06 supercell at one k-point, with the atoms held where r²SCAN+rVV10 left them after a search in PBEsol, and corrected for its size", "program": "VASP 6.6.1, with our DFT code for the band gap and the permittivities, and pydefect 0.10.1 for the correction"}, "notes": ["Only the nearest neighbours are listed, so longer bonds may be left out.", "The remaining notes are on the crystal's structure and ground state.", "The ground state's two gaps alone don't show whether spin–orbit coupling has inverted the bands.", "With spin–orbit coupling a gap in r²SCAN+rVV10 is usually too narrow, unless the bands are inverted, so it needn't be nearer the real one than the gap without."], "caution": "Some of these results are doubtful; see the notes after them.", "structure": {"cell": {"a": 4.604, "b": 7.965, "c": 7.568}, "sites": [["Hg", "2a", 0, 0.0829, 0], ["Cd", "2a", 0, 0.4177, 0.4997], ["Te", "2a", 0, 0.0841, 0.3739], ["Te", "2a", 0, 0.4173, 0.8729]], "relaxed_in": "r²SCAN+rVV10", "starting_structure": "a calculated one from the Alexandria database"}, "values": {"host_band_gap_eV": 0.72, "stable_charges": [2, 1, 0], "transition_levels": [{"charges": "+2/+1", "above_valence_band_eV": 0.1, "below_conduction_band_eV": 0.61}, {"charges": "+1/0", "above_valence_band_eV": 0.2, "below_conduction_band_eV": 0.52}]}, "ground_state": {"method": "r²SCAN+rVV10", "program": "our DFT code", "energy_above_hull_meV_per_atom": 9, "magnetic_order": "none"}, "notes_on_the_results": {"notes": ["Charges from +4 to −2 were calculated, in a supercell of 48 atoms whose images lie 11.0 Å apart. There, at one mean-value k-point, away from Γ, VASP relaxed 29 defect structures with PBEsol, and then, with r²SCAN+rVV10, the best at each charge that the defect held. A relaxation stops, often at its first step in the second functional, once it is predicted to gain under 4 meV more in the first or 8 meV in the second, and that gain is counted. One that runs out of steps may have up to 50 meV left. The size correction (after Kumagai and Oba) uses a static permittivity of 13.5 to 14.5 by axis, from our DFT code's perturbation theory with r²SCAN. That functional gives this crystal a direct gap of only 0.34 eV, so the permittivity is a rough one, from a coarse k-mesh that avoids the points of high symmetry.", "VASP then ran HSE06 on five of the defect's structures and on the perfect cell, with the atoms held. Those are the states that were stable in r²SCAN or might become so, and the hybrid hasn't tested any other charge. The valence-band top is the perfect cell's highest level, moved by r²SCAN's step from its k-point to the true top, and the gap of 0.7 eV is HSE06's by our DFT code. These values leave out spin–orbit coupling, which narrows the ground state's gap by 0.23 eV.", "As the Fermi level rises through the gap, the defect's charge goes from +2 to +1, then 0. (+2/+1) lies 0.10 eV above the valence-band top and 0.61 eV below the conduction-band bottom. (+1/0) lies 0.20 eV above the valence-band top and 0.52 eV below the conduction-band bottom. No negative state was found to be stable in the gap.", "Counting from the valence-band top, the study from r²SCAN+rVV10's energies, in the same gap, has (+2/+1) at 0.07 eV; (+1/0) at 0.16 eV.", "At a charge of +2, it has 4 Te at 2.89 to 3.00 Å, where Cd had 4 Te at 2.82 Å. At a charge of +1, with one unpaired electron and 80% of the atoms' spin on two Te, it has 4 Te at 2.90 to 3.37 Å, where Cd had 4 Te at 2.82 Å, and lies 0.6 Å off the site. At a charge of 0, it has 3 Te at 2.91 to 2.94 Å, where Cd had 4 Te at 2.82 Å (of which 1 Te is now 3.63 Å away), and lies 1.0 Å off the site.", "That near the valence-band top, and at so high a charge, (+2/+1) may not lie in the gap at all, given the error of the correction for the cell's size. Not every starting structure settled in the search for a distortion that traps an electron at a charge of +2, so a lower state at a charge of +1 may have been missed.", "The charge +1 is stable by only 0.05 eV, which is within this method's error, so it may not be stable at all.", "Another form of this crystal is 5 meV per atom lower, so this one may be unstable to a distortion that this supercell can't hold.", "The remaining notes are on the crystal's structure and ground state.", "In r²SCAN+rVV10, a gap as narrow as this crystal's is often half the real one, or less."], "on_the_method": {"known_error": "This sort of defect wasn't checked systematically, but donors' levels deeper than 0.1 eV were 0.3 eV from measured ones on average, and anion vacancies' 0.5 eV."}}, "run_times": {"this_property": ["Our DFT code, r²SCAN single point, 2 runs (8 atoms): 10 s (45 k-points) and 20 s (144 k-points) on 4 vCPUs.", "Our DFT code, r²SCAN single point with band energies (8 atoms, 90 k-points, bands at 111 k-points): 14 s on 16 vCPUs (AMD EPYC).", "Our DFT code, r²SCAN single point with band energies, 2 runs (8 atoms, 90 k-points, bands at 4 k-points): 15 to 18 s each on 4 vCPUs (AMD EPYC).", "Our DFT code, HSE06 single point (8 atoms, 54 k-points): 1.8 min on 16 vCPUs (AMD EPYC).", "Our DFT code, r²SCAN single point with band energies (8 atoms, 72 k-points, bands at 4 k-points): 15 s on 4 vCPUs (AMD EPYC).", "Our DFT code, r²SCAN DFPT permittivity and Born charges with their ground state (8 atoms, 45 k-points): 3.0 min on 16 vCPUs (AMD EPYC).", "Our DFT code, r²SCAN DFPT Γ-point phonons with their ground state (8 atoms, 45 k-points): 15 min on 16 vCPUs (AMD EPYC).", "pydefect, finite-size charge corrections, 40 runs: 2 to 5 s each on 4 vCPUs, summing to 1.7 min.", "Its runs, timed or not, include those on the perfect crystal, and the semilocal search for the defect's structures."]}}